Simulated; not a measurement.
{"formula": "Ba2TiS4", "space_group": "P2_1/m", "property": "point defect", "of": {"defect": "interstitial Ti"}, "method": {"name": "HSE06 supercell at one k-point, with the atoms held where r²SCAN+rVV10 left them after a search in PBEsol, and corrected for its size", "program": "VASP 6.6.1, with our DFT code for the band gap and the permittivities, and pydefect 0.10.1 for the correction"}, "notes": ["Charges from +4 to −2 were calculated, in a supercell of 56 atoms whose images lie 11.5 Å apart. There, at one mean-value k-point, away from Γ, VASP relaxed 24 defect structures with PBEsol, and then, with r²SCAN+rVV10, the best at each charge that the defect held. A relaxation stops, often at its first step in the second functional, once it is predicted to gain under 4 meV more in the first or 8 meV in the second, and that gain is counted. One that runs out of steps may have up to 50 meV left. The size correction (after Kumagai and Oba) uses a static permittivity of 9.8 to 15.8 by axis.", "Each charge's spin was chosen at a k-point that splits degenerate levels, and in PBEsol unless another came close there, so a higher one may be the true one. Only its likeliest places were calculated, so a lower one may have been missed. Only the nearest neighbours are listed, so longer bonds may be left out.", "The remaining notes are on the crystal's structure and ground state.", "The gap in r²SCAN+rVV10 is typically 20 to 30% too narrow, by our tests."], "caution": "Some of these results are doubtful; see the notes after them.", "values": {"host_band_gap_eV": 3.3, "stable_charges": null, "transition_levels": [{"charges": "+4/+3", "above_valence_band_eV": 0.07, "below_conduction_band_eV": 3.23}, {"charges": "+3/+2", "above_valence_band_eV": 1.27, "below_conduction_band_eV": 2.03}, {"charges": "+2/+1", "above_valence_band_eV": 2.38, "below_conduction_band_eV": 0.92}, {"charges": "+1/0", "above_valence_band_eV": 2.78, "below_conduction_band_eV": 0.52}]}, "structure": {"cell": {"a": 6.809, "b": 6.763, "c": 8.972, "beta": 109.54}, "sites": [["Ba", "2e", 0.2054, 0.25, 0.0388], ["Ba", "2e", 0.299, 0.25, 0.5794], ["Ti", "2e", 0.791, 0.25, 0.2116], ["S", "2e", 0.5777, 0.25, 0.3582], ["S", "2e", 0.63, 0.25, 0.9462], ["S", "4f", -0.0097, 0.0059, 0.7241]], "relaxed_in": "r²SCAN+rVV10", "starting_structure": "a calculated one from the Alexandria database"}, "ground_state": {"method": "r²SCAN+rVV10", "program": "our DFT code", "energy_above_hull_meV_per_atom": 0, "magnetic_order": "none"}, "notes_on_the_results": {"notes": ["VASP then ran HSE06 on seven of the defect's structures and on the perfect cell, with the atoms held. Those are the states that were stable in r²SCAN or might become so, with any other spin that lay lowest in PBEsol but that neither of the two could hold, and the hybrid hasn't tested any other charge. The valence-band top is the perfect cell's highest level, moved by r²SCAN's step from its k-point to the true top, and the gap of 3.3 eV is HSE06's by our DFT code.", "A charge of −2 isn't counted, since its last carriers may belong to the host, and stay near the defect only in so small a cell. But it may be a real state of the defect.", "As the Fermi level rises through the gap, the defect's charge seems to go from +4 to +3, then +2, then +1, then 0, then −2. (+4/+3) lies 0.07 eV above the valence-band top and 3.23 eV below the conduction-band bottom. (+3/+2) lies 1.27 eV above the valence-band top and 2.03 eV below the conduction-band bottom. (+2/+1) lies 2.38 eV above the valence-band top and 0.92 eV below the conduction-band bottom. (+1/0) lies 2.78 eV above the valence-band top and 0.52 eV below the conduction-band bottom. (0/−2) isn't settled, and came out 2.83 eV above the valence-band top and 0.47 eV below the conduction-band bottom. It takes more than one electron at once (negative U), and there the charge −1 lies 0.12 eV higher.", "Counting from the valence-band top, the study from r²SCAN+rVV10's energies, in the same gap, has (+4/+3) at 0.39 eV; (+3/+2) at 1.26 eV; (+2/+1) at 2.12 eV; (+1/0) at 2.66 eV; (0/−1) at 3.01 eV.", "At a charge of +4, it has 5 S at 2.25 to 2.57 Å, and one S atom has moved 1.1 Å towards it. At a charge of +3, with one unpaired electron and 90% of the atoms' spin on one Ti, it has 5 S at 2.34 to 2.73 Å, and one S atom has moved 1.0 Å towards it. At a charge of +2, with two unpaired electrons and 86% of the atoms' spin on one Ti, it has 4 S at 2.36 to 2.47 Å. At a charge of +1, with three unpaired electrons and 62% of the atoms' spin on one Ti, it has 4 S at 2.34 to 2.51 Å. At a charge of 0, with four unpaired electrons and 63% of the atoms' spin on two Ti, it has 4 S at 2.34 to 2.50 Å.", "At a charge of −1, HSE06 leaves a force of 1.0 eV/Å, net of any in the perfect cell, on an atom of a localised state that misses being stable by 0.12 eV, so that state might gain up to some tenths of an eV by relaxing.", "Where Ti has a partly filled d or f shell, its levels are less sure, since its structures and spins come from semilocal functionals, and a hybrid too can misplace such a shell. That near the valence-band top, and at so high a charge, (+4/+3) may not lie in the gap at all, given the error of the correction for the cell's size.", "HSE06 often makes so wide a gap too narrow, by a few tenths of an eV or, in the widest, by over 2 eV, so levels may lie further from one edge or both than is given, and one just inside the true gap may be missed.", "Another form of this crystal is 3 meV per atom lower, so this one may be unstable to a distortion that this supercell can't hold."], "on_the_method": {"known_error": "This sort of defect wasn't checked systematically, but donors' levels deeper than 0.1 eV were 0.3 eV from measured ones on average, and anion vacancies' 0.5 eV."}}, "run_times": {"this_property": ["Our DFT code, r²SCAN single point, 2 runs (14 atoms): 12 s (24 k-points) and 25 s (96 k-points) on 4 vCPUs (AMD EPYC).", "Our DFT code, r²SCAN single point with band energies, 3 runs (14 atoms, 24 k-points): from 9 s (bands at 50 k-points) to 17 s (bands at 86 k-points) on 16 vCPUs (AMD EPYC), summing to 36 s.", "Our DFT code, r²SCAN single point with band energies (14 atoms, 24 k-points, bands at 10 k-points): 15 s on 4 vCPUs (AMD EPYC).", "Our DFT code, HSE06 single point with band energies (14 atoms, 24 k-points, bands at 3 k-points): 2.7 min on 16 vCPUs (AMD EPYC).", "Our DFT code, r²SCAN single point with band energies (14 atoms, 72 k-points, bands at 4 k-points): 21 s on 4 vCPUs (Intel Xeon).", "Our DFT code, r²SCAN DFPT Γ-point phonons, permittivity and Born charges with their ground state (14 atoms, 40 k-points, further k-points of its own for the field's response): 42 s on 16 vCPUs (AMD EPYC).", "pydefect, finite-size charge corrections, 32 runs: 2 to 4 s each on 4 vCPUs, summing to 69 s.", "Its runs, timed or not, include those on the perfect crystal, and the semilocal search for the defect's structures."]}}